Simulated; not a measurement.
{"formula": "Ti3NiAl3Si2", "space_group": "P-62m", "property": "relaxed structure and formation energy", "method": {"name": "r²SCAN", "program": "dft", "known_error": "On alloys and other crystals with few anions or none in our tests, it missed measured formation enthalpies by 0.05 eV per atom and volumes by 1.5% on average. Its competing phases and elements may have used any of our builds. Put on one zero, their energies agreed within 0.13 meV per atom in nine of ten, but about one magnetic run in fifty ended in another state."}, "notes": ["A learned potential took the relaxation's first steps, and DFT finished it. No distortion of lower symmetry was looked for, except any that an order of spins or orbitals brings, so the crystal may be unstable against one.", "The hull is built from a list of measured and predicted phases of these elements, in the same method. Most of those were relaxed by a learned potential and then loosely by DFT, which in a few left the potential's cell as it was.", "In our tests the cohesive energies of 22 transition metals missed by 0.4 eV per atom on average, and a compound carries its elements' errors in proportion.", "The states at the Fermi level are averaged over about 0.1 eV.", "Our list of phases has no other structure of this formula, so none was compared."], "caution": "Some of these results are doubtful; see the notes after them.", "structure": {"cell": {"a": 6.476, "c": 3.6}, "sites": [["Ti", "3f", 0.4048, 0, 0], ["Ni", "1a", 0, 0, 0], ["Al", "3g", 0.7549, 0, 0.5], ["Si", "2d", "1/3", "2/3", 0.5]], "relaxed_in": "r²SCAN", "before_relaxation": {"source": "a calculated one from the Alexandria database", "space_group": "P-62m", "cell": {"a": 6.524, "c": 3.603}, "sites": [["Ti", "3f", 0.401, 0, 0], ["Ni", "1a", 0, 0, 0], ["Al", "3g", 0.7533, 0, 0.5], ["Si", "2d", "1/3", "2/3", 0.5]]}}, "values": {"formation_energy_eV_per_atom": -0.604, "energy_above_hull_meV_per_atom": 82, "cohesive_energy_eV_per_atom": 4.92, "band_gap_eV": 0.0, "states_at_fermi_level_per_eV_per_atom": 0.67, "unenhanced_sommerfeld_coefficient_mJ_per_K2_per_mol_of_atoms": 1.58, "density_g_per_cm3": 4.31, "volume_Å3_per_atom": 14.53, "magnetic_order": "ferromagnetic", "kind_of_order_is_decided_in_this_method": false, "net_moment_μB_per_formula_unit": 1.58, "dimensions_of_bonding": 3, "is_polar": false, "nearest_neighbours_Å": {"Ni–Al": 2.4, "Al–Si": 2.49, "Ti–Ni": 2.62}, "neighbours": {"Ti": "1 Ni at 2.62 Å, 4 Si at 2.67 Å, 6 Al (2 at 2.89 and 4 at 2.91 Å) and 4 Ti at 3.41 Å", "Ni": "6 Al at 2.40 Å and 3 Ti at 2.62 Å", "Al": "2 Ni at 2.40 Å, 2 Si at 2.49 Å, 2 Al at 2.75 Å and 6 Ti (2 at 2.89 and 4 at 2.91 Å)", "Si": "3 Al at 2.49 Å and 6 Ti at 2.67 Å"}, "shortest_distances_of_other_pairs_Å": {"Ni–Ni": 3.6, "Si–Si": 3.6}, "lowest_mixture_of_other_formulas": [{"formula": "Ti5Si4", "space_group": "P4_12_12", "share_of_atoms": 0.5, "formation_energy_eV_per_atom": -0.819, "structure_is_from": "the Materials Project"}, {"formula": "Ni2Al3", "space_group": "P-3m1", "share_of_atoms": 0.278, "formation_energy_eV_per_atom": -0.64, "structure_is_from": "the Materials Project"}, {"formula": "TiAl3", "space_group": "I4/mmm", "share_of_atoms": 0.222, "formation_energy_eV_per_atom": -0.44}], "energy_above_that_mixture_meV_per_atom": 82}, "notes_on_the_results": {"notes": ["The formation energy is relative to ω-Ti (lower in r²SCAN than its usual form), ferromagnetic fcc Ni, fcc Al and diamond Si.", "The magnetic order is undecided, since the lowest states are too close to rank with confidence. DFT often gives a metal weak moments that the real one lacks, so this one's may not be real."]}, "run_times": {"relaxation_and_ground_state": ["The learned potential PET-OMat, first guess at the structure, which DFT may not use (9 atoms): 11 s on 4 vCPUs (AMD EPYC).", "r²SCAN single point, 6 runs (9 atoms): from 9 s (360 k-points, light settings) to 36 s (896 k-points, spin-polarised) on 4 vCPUs (Intel Xeon), summing to 2.2 min.", "r²SCAN relaxation (9 atoms, 396 k-points, spin-polarised, 5 steps): 32 s on 16 vCPUs (Intel Xeon).", "r²SCAN relaxation (9 atoms, 396 k-points, 5 steps): 17 s on 4 vCPUs (Intel Xeon).", "r²SCAN single point (18 atoms, 180 k-points, spin-polarised, light settings): 1.8 min on 4 vCPUs (Intel Xeon).", "r²SCAN single point, 3 runs (18 atoms, 180 k-points, spin-polarised, light settings): 62 s to 2.0 min each on 16 vCPUs (Intel Xeon), summing to 4.7 min.", "r²SCAN single point with band energies (9 atoms, 896 k-points, bands at 148 k-points, spin-polarised): 30 s on 16 vCPUs (Intel Xeon).", "Together these used 1.8 vCPU-hours."]}}